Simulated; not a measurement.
{"formula": "LaAu2Al3", "space_group": "P6/mmm", "property": "relaxed structure and formation energy", "method": {"name": "r²SCAN", "program": "our DFT code", "known_error": "On alloys and other crystals with few anions or none in our tests, it missed measured formation enthalpies by 0.05 eV per atom and volumes by 1.5% on average. Its competing phases and elements may have used any of our builds. Put on one zero, their energies agreed within 0.13 meV per atom in nine of ten, but about one magnetic run in fifty ended in another state."}, "notes": ["A learned potential took the relaxation's first steps, and DFT finished it. No distortion of lower symmetry was looked for, except any that an order of spins or orbitals brings, so the crystal may be unstable against one.", "The values with spin–orbit coupling rest on a further run, with no atom moved. All the others leave it out. In our tests on six compounds, our DFT code and VASP differed by 0.01 eV per atom on average in the coupling's effect on the formation energy.", "The hull is built from a list of measured and predicted phases of these elements, in the same method. Most of those were relaxed by a learned potential and then loosely by DFT, which in a few left the potential's cell as it was.", "In our tests the cohesive energies of 22 transition metals missed by 0.4 eV per atom on average, and a compound carries its elements' errors in proportion.", "The states at the Fermi level are averaged over about 0.1 eV.", "The formation energy is relative to double hcp La, fcc Au and fcc Al."], "values": {"formation_energy_eV_per_atom": -0.712, "energy_above_hull_meV_per_atom": 46, "cohesive_energy_eV_per_atom": 4.3, "band_gap_eV": 0.0, "states_at_fermi_level_per_eV_per_atom": 0.28, "unenhanced_sommerfeld_coefficient_mJ_per_K2_per_mol_of_atoms": 0.66, "density_g_per_cm3": 8.63, "volume_Å3_per_atom": 19.67, "magnetic_order": "none", "formation_energy_with_spin_orbit_eV_per_atom": -0.732, "band_gap_with_spin_orbit_eV": 0.0, "states_at_fermi_level_with_spin_orbit_per_eV_per_atom": 0.28, "dimensions_of_bonding": 3, "is_polar": false, "nearest_neighbours_Å": {"Au–Al": 2.69, "La–Au": 3.26}, "neighbours": {"La": "6 Au at 3.26 Å and 12 Al at 3.54 Å", "Au": "6 Al at 2.69 Å, 3 La at 3.26 Å and 3 Au at 3.26 Å", "Al": "4 Au at 2.69 Å, 4 Al at 2.82 Å and 4 La at 3.54 Å [icosahedron]"}, "lowest_mixture_of_other_formulas": [{"formula": "La4Au9Al13", "space_group": "P-6m2", "share_of_atoms": 0.722, "formation_energy_eV_per_atom": -0.749, "structure_is_by_analogy": true}, {"formula": "La2Au3Al5", "space_group": "Ibam", "share_of_atoms": 0.278, "formation_energy_eV_per_atom": -0.779, "structure_is_from": "OQMD"}], "energy_above_that_mixture_meV_per_atom": 46}, "structure": {"cell": {"a": 5.643, "c": 4.28}, "sites": [["La", "1a", 0, 0, 0], ["Au", "2c", "1/3", "2/3", 0], ["Al", "3g", 0.5, 0, 0.5]], "relaxed_in": "r²SCAN", "before_relaxation": {"source": "a calculated one from the Alexandria database", "space_group": "P6/mmm", "cell": {"a": 5.677, "c": 4.302}, "sites": [["La", "1a", 0, 0, 0], ["Au", "2c", "1/3", "2/3", 0], ["Al", "3g", 0.5, 0, 0.5]]}}, "notes_on_the_results": {"notes": ["Another structure of this formula, one from Alexandria in space group C2/m, lies 13 meV per atom below the crystal. That structure has a formation energy of −0.724 eV per atom and 20.0 Å³ per atom, and is listed with 18 atoms in its primitive cell. On its own mesh of k-points, that structure's gap is zero in r²SCAN.", "No lower state came from starting with parallel or opposed spins."]}, "run_times": {"relaxation_and_ground_state": ["The learned potential PET-MAD, first guess at the structure, which DFT may not use (6 atoms): 11 s on 4 vCPUs (AMD EPYC).", "Our DFT code, r²SCAN single point, 8 runs: from 8 s (6 atoms, 392 k-points, light settings) to 26 s (12 atoms, 196 k-points, spin-polarised, light settings) on 4 vCPUs (Intel Xeon), summing to 1.9 min.", "Our DFT code, r²SCAN single point, 2 runs (12 atoms, 192 k-points, spin-polarised, light settings): 6 to 7 s each on 16 vCPUs (AMD EPYC).", "Our DFT code, r²SCAN relaxation (6 atoms, 441 k-points, 5 steps): 19 s on 4 vCPUs (Intel Xeon).", "Our DFT code, r²SCAN relaxation (6 atoms, 972 k-points, 4 steps): 4 s on 16 vCPUs (AMD EPYC).", "Our DFT code, r²SCAN single point with band energies (6 atoms, 441 k-points, bands at 166 k-points): 17 s on 4 vCPUs (Intel Xeon).", "Our DFT code, r²SCAN single point with density of states (6 atoms, 175 k-points, 1,400-point k-mesh for the density of states): 17 s on 4 vCPUs (Intel Xeon).", "Our DFT code, r²SCAN+SOC single point with density of states (6 atoms, 175 k-points, 1,400-point k-mesh for the density of states): 7 s on 16 vCPUs (AMD EPYC).", "Together these used 18 vCPU-minutes."]}}